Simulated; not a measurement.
{"property": "adsorption energy beyond DFT", "adsorbate": "O", "adsorbate_name": "oxygen atom", "adsorbate_formula": "O", "surface": "bare Ru(0001)", "series": ["Adsorption of single atoms on bare Ru(0001), changing the element", "Adsorption of O on the close-packed faces of bare metals, changing the metal", "Adsorption of O on the metals, nitrides and oxides that meet in selective deposition, changing the surface", "Adsorption of O on Ru(0001), changing how the surface is ended"], "definition": "The energy of the slab with one adsorbate, less those of the relaxed clean slab and the free adsorbate, so that a negative one means binding. It has no zero-point, thermal or spin–orbit term.", "slab": "The slab was cut from the bulk crystal, with 4 atomic layers. The lowest 2 are held at the bulk's places. Its cell has 64 Ru, and one adsorbate on one side, which is 0.99 per nm².", "structures": "A value beyond DFT is from single points on r²SCAN+rVV10's lattice and structures, and not at its own minimum. The structure with the adsorbate is the lowest found in which it stays whole, from poses that learned potentials proposed. It is bonded to 3 Ru of the surface, in a hollow with an atom of the next layer beneath it.", "methods": {"RPA": "Exact exchange and the RPA's correlation on PBEsol's orbitals, with PAW, cutoffs of 570 eV for the orbitals and 200 eV for the response, and the DFT code's own corrections for that cutoff and for the mesh. It takes the whole slab, without spin, in a cell 20 Å high, with a shifted 2×2 mesh, and the free adsorbate in a box, spin-polarised, with 2 unpaired electrons. The slab has Fermi–Dirac smearing of 0.1 eV.", "the functionals": "Plane-wave PAW DFT, with a dipole correction and Gaussian smearing of 0.2 eV, extrapolated to none. r²SCAN+rVV10 relaxed the slabs at a cutoff of 570 eV with a shifted 2×2 mesh, and their energies are single points with a shifted 3×3 mesh. rev-vdW-DF2, vdW-DF2 and RPBE each relaxed the lowest structure and its references again, with no search of its own (so a looser form may be lower in it) and with the slab scaled to its own lattice, at 510 eV (570 for vdW-DF2). The free adsorbate is in a box, at Γ with 0.01 eV of smearing. The DFT code's cutoffs are the middle of a smooth edge, and its single points have its search for lower electronic states. The slab's runs have no spin, and that with the adsorbate was tested for a magnetic state."}, "known_errors": {"beyond DFT": "Against 14 measured energies of H, O, I, CH₃, CO and NO on late transition metals, RPA erred by 0.12 eV (6%) on average, which met our marks; r²SCAN+rVV10 erred by 0.54 eV (27%) in the same cases. In tests of convergence alone, a finer mesh or a higher response cutoff moved the RPA by 0.01 eV (1%) on average.", "the functionals": "Against 21 measured energies of atoms, CH₃, CO and NO on late transition metals, most at a higher coverage than ours, r²SCAN+rVV10 failed our check. It missed them by 0.55 eV on average (23% of their mean), always binding too strongly, and changes between like cases by 0.14 eV (38%). The other methods' errors in the energies were 20% in rev-vdW-DF2, 8% in vdW-DF2 and 8% in RPBE. For CO and NO alone r²SCAN+rVV10's error was 51%, and it put CO on another site on 4 of 5 metals where it is measured on top. Against the RPA on its own structures, on Cu, Ru, Mo and TiN, r²SCAN+rVV10 bound molecules more strongly by 0.42 eV on average (44%, in 38 cases), and atoms and radicals by 0.45 eV (12%, in 17). rev-vdW-DF2 did so by 21% and 13%. In 70 random cases, two searches that were at least as thorough as this one differed by over 0.05 eV in five (by up to 1.2 eV, or about 50%), and in a sixth only one of them found a minimum with the molecule whole. So a lower structure is missed in a few per cent or more. In 25 cases, 1.3 to 2 times the area moved the energy by 0.02 eV on average (1%), and 0.19 at most. On ten metallic faces two more held layers moved CO's and O's energies by 0.06 eV on average (2%), and by 0.13 at most."}, "adsorption_energy_eV": {"RPA": -5.26, "r²SCAN+rVV10": -6.0, "rev-vdW-DF2": -6.14, "vdW-DF2": -5.65, "RPBE": -5.5}, "agreement": "All the methods agree on the sign.", "structure": {"about": "In Å, from the slab's nearest atom, with z along the outward normal.", "cell_ang": [[10.788, 0.0, 0.0], [-5.394, 9.343, 0.0], [0.0, 0.0, 23.0]], "adsorbate": ["O -1.43 0.83 1.09"], "nearest_atoms_of_the_slab": ["Ru 0.00 0.00 0.00", "Ru -2.86 0.00 0.00", "Ru -1.43 2.48 0.00", "Ru -1.43 0.82 -2.16", "Ru -4.17 2.41 -0.08", "Ru -1.43 -2.35 -0.07", "Ru 1.32 2.41 -0.07", "Ru -2.76 3.16 -2.10", "Ru -4.11 0.81 -2.10", "Ru -0.08 -1.50 -2.10"]}, "run_times": ["the RPA on PBEsol's orbitals, in the DFT code, 2 runs (64 to 65 atoms): 117 to 120 s each on one H200.", "the RPA on PBEsol's orbitals, in the DFT code (1 atoms): 11 s on one H100."]}